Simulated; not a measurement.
{"formula": "Ba3Rh2RuO9", "space_group": "R3m", "property": "electric field gradients and quadrupole couplings", "method": {"name": "r²SCAN", "program": "dft", "known_error": "In our tests on 74 crystals, none a known magnet or with a U, 83 quadrupole couplings lay typically 10% from the measured ones, but small ones can be far off, and in four salts with nearly degenerate d orbitals Fe's Mössbauer splittings were mostly 1.6 to 3 times too large."}, "notes": ["The gradients are for atoms at rest. Vzz is the tensor's principal value of largest size. A coupling is the size of eQVzz/h, for the isotope's tabulated quadrupole moment Q (Stone, IAEA, INDC(NDS)-0833, 2021). A site's number counts its element's sites in the structure's order.", "The gradients are those of the magnetic state, whose order, uneven filling of the orbitals or slight distortion can give a site a gradient or an asymmetry that the structure's symmetry forbids. Where it makes a site's atoms differ, the largest is given. An NQR line leaves out the hyperfine field of that order, which would split it.", "The remaining notes are on the crystal's structure and ground state.", "r²SCAN can choose the wrong magnetic order, or give one to a crystal that really has none."], "caution": "The crystal's structure or ground state is in some doubt; see the notes after the results.", "values": {"sites": {"Ba1": {"Vzz_1e21_V_per_m2": 6.24, "asymmetry": 0.0, "isotope": "137Ba", "quadrupole_coupling_size_MHz": 35.6, "highest_NQR_line_MHz": 17.8}, "Ba2": {"Vzz_1e21_V_per_m2": 3.84, "asymmetry": 0.0, "isotope": "137Ba", "quadrupole_coupling_size_MHz": 21.9, "highest_NQR_line_MHz": 10.9}, "Ba3": {"Vzz_1e21_V_per_m2": 8.04, "asymmetry": 0.0, "isotope": "137Ba", "quadrupole_coupling_size_MHz": 45.9, "highest_NQR_line_MHz": 22.9}, "Rh1": {"Vzz_1e21_V_per_m2": 15.4, "asymmetry": 0.0}, "Rh2": {"Vzz_1e21_V_per_m2": 10.2, "asymmetry": 0.0}, "Ru": {"Vzz_1e21_V_per_m2": 3.11, "asymmetry": 0.0, "isotope": "101Ru", "quadrupole_coupling_size_MHz": 34.6, "highest_NQR_line_MHz": 10.4}, "O1": {"Vzz_1e21_V_per_m2": -12.5, "asymmetry": 0.24, "Vzz_axis": "at right angles to c", "isotope": "17O", "quadrupole_coupling_size_MHz": 7.72, "highest_NQR_line_MHz": 2.29}, "O2": {"Vzz_1e21_V_per_m2": 10.5, "asymmetry": 0.05, "Vzz_axis": "along its bonds to Rh and Ru", "isotope": "17O", "quadrupole_coupling_size_MHz": 6.49, "highest_NQR_line_MHz": 1.95}, "O3": {"Vzz_1e21_V_per_m2": -9.21, "asymmetry": 0.08, "Vzz_axis": "at right angles to c", "isotope": "17O", "quadrupole_coupling_size_MHz": 5.7, "highest_NQR_line_MHz": 1.71}}}, "structure": {"cell": {"a": 5.762, "c": 21.682}, "sites": [["Ba", "3a", 0, 0, 0], ["Ba", "3a", 0, 0, 0.2146], ["Ba", "3a", 0, 0, 0.4362], ["Rh", "3a", 0, 0, 0.7189], ["Rh", "3a", 0, 0, 0.835], ["Ru", "3a", 0, 0, 0.6018], ["O", "9b", 0.1567, 0.8433, 0.7776], ["O", "9b", 0.1636, 0.8364, 0.5535], ["O", "9b", 0.1779, 0.8221, 0.3258]], "relaxed_in": "r²SCAN", "starting_structure": "a guess, made by putting other elements into another crystal's structure, and relaxing or resizing it with learned potentials"}, "ground_state": {"method": "r²SCAN", "program": "dft", "energy_above_hull_meV_per_atom": 0, "magnetic_order": "ferromagnetic", "kind_of_order_is_decided_in_this_method": false}, "notes_on_the_results": {"notes": ["By Löwdin's projections, O1's p orbital along the axis of Vzz holds 1.82 electrons, and the two across it 1.53 each on average; O2's p orbital along the axis of Vzz holds 1.49 electrons, and the two across it 1.72 each on average; O3's p orbital along the axis of Vzz holds 1.77 electrons, and the two across it 1.55 each on average. These counts move charge from anions to cations, so they compare only between sites with like neighbours, and to about 0.03 electron. In our tests such counts followed large changes of a gradient, but not always those of about 10%.", "The remaining notes are on the crystal's structure and ground state.", "The magnetic order is undecided, since the lowest states are too close to rank with confidence.", "The Ru ions lie on a symmetry axis and, by a rough count from the net moment, may have their d level partly filled, and no run started from a Jahn–Teller distortion that alternates from ion to ion. So r²SCAN could have missed a gap that needs such a distortion, or an order of the orbitals or charges.", "Without a U, the gap in r²SCAN of a compound with moments on an open d shell can be several times too narrow.", "The ground state leaves out spin–orbit coupling, which is strong on Ru, and can change or remove the moments, and with them the order and any gap."]}, "run_times": {"this_property": ["r²SCAN single point with electric field gradients, 2 runs (15 atoms, spin-polarised): 37 s (500 k-points) and 68 s (1,323 k-points) on 16 vCPUs (AMD EPYC).", "r²SCAN single point (15 atoms, 500 k-points, spin-polarised): 41 s on 16 vCPUs (AMD EPYC).", "Together these used 39 vCPU-minutes."]}}